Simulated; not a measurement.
{"formula": "TlVO(SO4)2", "space_group": "P2_12_12_1", "property": "effective masses", "method": {"name": "r²SCAN without spin–orbit coupling or phonons, as the bare bands' conductivity masses, averaged over each edge's carriers at 300 K", "program": "The DFT code and BoltzTraP2 26.3.1", "known_error": "We have no test on bands as narrow as its holes', whose masses depend strongly on the functional, and whose real carriers often hop as small polarons, while in our tests the electrons' masses of 12 semiconductors were 8% off HSE06's."}, "notes": ["A carrier's mass is the harmonic mean over directions.", "The distance to the next band is the least at one k-point, among the states within 0.1 eV of the edge.", "Values are capped at 50 mₑ. A heavier mass is only rough, and the interpolation's noise can make it far too light.", "Coordinates of k are in the reciprocal axes of the conventional cell.", "The remaining notes are on the crystal's structure and ground state.", "The gap in r²SCAN is typically 20 to 30% too narrow, by our tests."], "values": {"electron_mass_mₑ": 2.7, "electron_masses_by_direction_mₑ": {"along a": 0.91, "along c": 45, "along b": "over 50"}, "electron_density_of_states_mass_mₑ": 7.1, "effective_density_of_conduction_states_at_300_K_per_cm3": 4.7e+20, "conduction_bottom_at": "Γ", "distance_to_the_next_conduction_band_eV": 0.0, "hole_mass_mₑ": 4.3, "hole_masses_by_direction_mₑ": {"along a": 2.3, "along b": 5.3, "along c": 14}, "hole_density_of_states_mass_mₑ": 8.3, "effective_density_of_valence_states_at_300_K_per_cm3": 6e+20, "valence_top_at": "zone-boundary point k = (0.5, 0.5, 0)", "distance_to_the_next_valence_band_eV": 0.0}, "structure": {"cell": {"a": 4.945, "b": 8.846, "c": 16.95}, "sites": [["Tl", "4a", 0.2254, 0.0865, 0.4446], ["V", "4a", 0.2471, 0.1692, 0.1918], ["S", "4a", 0.2436, 0.3755, 0.9255], ["S", "4a", 0.2467, 0.7706, 0.1991], ["O", "4a", 0.0214, 0.1928, 0.2855], ["O", "4a", 0.026, 0.9156, 0.6116], ["O", "4a", 0.0463, 0.3327, 0.7383], ["O", "4a", 0.0533, 0.5866, 0.3601], ["O", "4a", 0.2079, 0.2327, 0.6151], ["O", "4a", 0.2138, 0.5176, 0.4889], ["O", "4a", 0.2437, 0.336, 0.163], ["O", "4a", 0.2409, 0.7821, 0.445], ["O", "4a", 0.2459, 0.0828, 0.7371]], "relaxed_in": "r²SCAN", "starting_structure": "a calculated one from the Materials Cloud three-dimensional crystals database, as copied in the data set Massive Atomic Diversity"}, "ground_state": {"method": "r²SCAN", "program": "dft", "energy_above_hull_meV_per_atom": 0, "magnetic_order": "none"}, "notes_on_the_results": {"notes": ["Electrons, whose edge lies at Γ: 0.91 mₑ along a, 44.6 along c and 290 along b, with a harmonic mean of 2.68. Their density-of-states mass, with all bands and valleys, is 7.07 mₑ. At the edge's own wavevector, the next band lies 0.03 eV higher. Among the states within 0.1 eV of the edge, that vertical distance falls to zero.", "Two bands meet at the valence top, to within 5 meV."]}, "run_times": {"this_property": ["r²SCAN single point with band energies, 5 runs (52 atoms, 12 k-points): from 20 s (bands at 24 k-points) to 5.3 min (bands at 320 k-points) on 16 vCPUs (AMD EPYC), summing to 15 min.", "r²SCAN single point with band energies (52 atoms, 12 k-points, bands at 1 k-point): 26 s on 4 vCPUs (AMD EPYC).", "BoltzTraP2, band interpolation and Boltzmann transport (52 atoms, 15 bands, 377 irreducible k-points): 4 s on 4 vCPUs (AMD EPYC).", "Together these used 4.0 vCPU-hours."]}}